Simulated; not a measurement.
{"formula": "Cs4AuBr3", "space_group": "Cmmm", "property": "spin–orbit splittings at the band edges", "method": {"name": "r²SCAN with spin–orbit coupling", "program": "dft", "known_error": "In our tests on 11 semiconductors with no atom heavier than tellurium, r²SCAN's split-off energies were typically 5% under the measured ones (in Carrier and Wei, arXiv:cond-mat/0403409), while its gaps are usually too narrow, and its spin splittings have had only one test against measurement (Sakano et al., arXiv:1205.3005)."}, "notes": ["The bands, and so the gap, were made self-consistent with spin–orbit coupling, with no atom moved.", "The crystal has an inversion, which with time reversal keeps every level twofold, so no band's spins are split.", "Coordinates of k are in the reciprocal axes of the conventional cell.", "The remaining notes are on the crystal's structure and ground state.", "In our tests on compounds of Rh, Ir, Pd, Pt or Au with oxygen or a halogen, the gap in r²SCAN+rVV10 was typically 30 to 50% narrower than HSE06's, which may itself be too wide."], "structure": {"cell": {"a": 10.208, "b": 14.406, "c": 5.086}, "sites": [["Cs", "4g", 0.2505, 0, 0], ["Cs", "4j", 0, 0.2506, 0.5], ["Au", "2c", 0.5, 0, 0.5], ["Br", "2d", 0, 0, 0.5], ["Br", "4e", 0.25, 0.25, 0]], "relaxed_in": "r²SCAN+rVV10", "starting_structure": "a calculated one from the Alexandria database"}, "values": {"r²SCAN_gap_without_the_coupling_eV": 3.74, "r²SCAN_gap_with_the_coupling_eV": 3.68, "valence_top_at": "zone-boundary point k = (0.5, 0.5, 0.5)", "conduction_bottom_at": "zone-boundary point k = (0.5, 0.5, 0)", "valence_spin_splitting_meV": 0, "valence_spin_splitting_coefficient_α_eV_Å": 0, "conduction_spin_splitting_meV": 0, "conduction_spin_splitting_coefficient_α_eV_Å": 0}, "ground_state": {"method": "r²SCAN+rVV10", "program": "dft", "energy_above_hull_meV_per_atom": 60, "magnetic_order": "none"}, "notes_on_the_results": {"notes": ["Without the coupling, neither edge is a threefold level that lies clear of the other bands, so no split-off energy is given."]}, "run_times": {"this_property": ["r²SCAN single point, 2 runs (8 atoms): 14 s (32 k-points) and 24 s (120 k-points) on 4 vCPUs (Intel Xeon).", "r²SCAN single point with band energies, 2 runs (8 atoms, 32 k-points): 15 s (bands at 11 k-points) and 29 s (bands at 35 k-points) on 4 vCPUs (Intel Xeon).", "r²SCAN+SOC single point with band energies (8 atoms, 32 k-points, with a search for the band edges over many further k-points): 15 s on 16 vCPUs (Intel Xeon).", "Together these used 9.5 vCPU-minutes."]}}